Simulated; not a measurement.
{"formula": "TlCuPaTe3", "space_group": "Cmcm", "property": "altermagnetism and spin splitting", "method": {"name": "r²SCAN+rVV10", "program": "dft", "known_error": "Its classing of a given order agreed with a second analysis for all 137 antiferromagnets in our tests, so it is as sure as the calculated order and structure."}, "notes": ["The values leave out spin–orbit coupling.", "The remaining notes are on the crystal's structure and ground state.", "Few compounds of Pa have been made, so a missing competing phase is likelier than usual.", "A partly filled 5f shell has several states in r²SCAN, and a calculation can end in one that is up to 0.1 eV per atom above the lowest, with another gap and another ranking of the magnetic orders.", "The moments on protactinium are the spins alone, without the orbital moment, which opposes the spin and is usually as large or larger. The real moments on protactinium, and their order, may be quite different, or they may vanish.", "With moments on an open 5f shell, the gap in r²SCAN+rVV10 was typically one to two thirds of HSE06's in our tests, both without spin–orbit coupling, which may narrow them.", "With spin–orbit coupling a gap in r²SCAN+rVV10 is usually too narrow, so it needn't be nearer the real one than the gap without.", "r²SCAN+rVV10 can choose the wrong magnetic order, or give one to a crystal that really has none."], "caution": "The crystal's structure or ground state is in some doubt; see the notes after the results.", "structure": {"cell": {"a": 4.325, "b": 15.165, "c": 11.381}, "sites": [["Tl", "4c", 0, 0.2483, 0.25], ["Cu", "4c", 0, 0.532, 0.25], ["Pa", "4a", 0, 0, 0], ["Te", "4c", 0, 0.9281, 0.25], ["Te", "8f", 0, 0.3636, 0.5657]], "relaxed_in": "r²SCAN+rVV10", "starting_structure": "a calculated one from the Open Quantum Materials Database"}, "values": {"is_altermagnet": false, "largest_spin_moment_within_a_sphere_μB": 1.06, "best_other_order_less_best_altermagnet_meV_per_magnetic_atom": -4.4}, "ground_state": {"method": "r²SCAN+rVV10", "program": "dft", "energy_above_hull_meV_per_atom": 0, "magnetic_order": "antiferromagnetic"}, "notes_on_the_results": {"notes": ["In the calculated order, spins are opposed in all of the Pa–Pa pairs at 4.33 Å and in all at 5.69 Å. The real crystal's pattern can be another.", "It isn't an altermagnet, since a translation takes one spin's atoms to the other's, which makes the two spins' bands the same at every k-point. Of the orders that were searched, the best altermagnet lies 4.4 meV per Pa higher. That compares the best order of each sort on the structure and k-points of the search's rougher runs, and so leaves out what each gains by relaxing.", "The remaining notes are on the crystal's structure and ground state.", "Against the structure on which the magnetic orders were first compared, the lowest one's relaxation strains the crystal by up to 2.7%.", "The ground state's band edges weren't searched for again with spin–orbit coupling, so its gap with that may be too wide."]}}